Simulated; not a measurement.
{"formula": "Zr4CN3", "space_group": "R-3m", "property": "Bader charges", "method": {"name": "r²SCAN, with Bader's analysis of the density", "program": "our DFT code", "known_error": "In our tests on over 100 crystals, our DFT code's and VASP's mean charges of an element differed by 0.01 e in the median, and by about 0.3 e at most, in perchlorates, where our DFT code's match a calculation with all the electrons."}, "notes": ["Sites are numbered by element in the order of the structure's list, and are given only where an element's atoms differ by 0.05 e or more.", "A Bader charge is not an oxidation state: in a salt it's usually smaller, and in an alloy it also counts how the atoms share the space.", "Our own script averages the atoms' charges, and gives any maximum of the density on a bond between two like atoms of a non-metal or metalloid to those atoms.", "Electrons between the atoms, as in an electride, count as an atom's unless the density has a maximum there."], "values": {"mean_charges_e": {"Zr": 2.0, "C": -2.16, "N": -1.95}, "charges_of_unlike_sites_e": {"N1": -1.99, "N2": -1.94}, "mean_basin_volumes_Å3": {"Zr": 11.5, "C": 14.0, "N": 12.9}}, "structure": {"cell": {"a": 3.267, "c": 32.015}, "sites": [["Zr", "6c", 0, 0, 0.1258], ["Zr", "6c", 0, 0, 0.3746], ["C", "3a", 0, 0, 0], ["N", "3b", 0, 0, 0.5], ["N", "6c", 0, 0, 0.2484]], "relaxed_in": "r²SCAN", "starting_structure": "a calculated one from the Materials Project"}, "ground_state": {"method": "r²SCAN", "program": "our DFT code", "energy_above_hull_meV_per_atom": 14, "magnetic_order": "none"}, "run_times": {"this_property": ["Our DFT code, r²SCAN single point with Bader charges (8 atoms, 1,024 k-points): 18 s on 4 vCPUs (AMD EPYC)."]}}